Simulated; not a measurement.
{"formula": "RbIrCl6", "space_group": "R-3m", "property": "electric field gradients and quadrupole couplings", "method": {"name": "r²SCAN+rVV10", "program": "dft", "known_error": "These runs use the DFT code's usual PAW data, as the ground state did."}, "notes": ["The gradients are for atoms at rest. Vzz is the tensor's principal value of largest size. A coupling is the size of eQVzz/h, for the isotope's tabulated quadrupole moment Q (Stone, IAEA, INDC(NDS)-0833, 2021).", "Spin–orbit coupling is left out, which can move the gradients at and beside Ir. In our tests it moved some heavy elements' by next to nothing, and Bi's in Bi₂Se₃ by over half.", "The gradients are those of the magnetic state, whose order, uneven filling of the orbitals or slight distortion can give a site a gradient or an asymmetry that the structure's symmetry forbids. Where it makes a site's atoms differ, the largest is given. An NQR line leaves out the hyperfine field of that order, which would split it.", "The gradient at Ir depends on how its open d shell is filled, which spin–orbit coupling, left out here, can change. In our tests on four salts of Fe with nearly degenerate d orbitals, the splittings were mostly 1.6 to 3 times too large.", "The remaining notes are on the crystal's structure and ground state.", "Without a U, the gap in r²SCAN+rVV10 of a compound with moments on an open d shell can be several times too narrow.", "r²SCAN+rVV10 can choose the wrong magnetic order, or give one to a crystal that really has none."], "caution": "The crystal's structure or ground state is in some doubt; see the notes after the results.", "structure": {"cell": {"a": 9.279, "c": 8.381}, "sites": [["Rb", "3a", 0, 0, 0], ["Ir", "3b", 0, 0, 0.5], ["Cl", "18h", 0.1164, 0.8836, 0.6598]], "relaxed_in": "r²SCAN+rVV10", "starting_structure": "a calculated one, made by putting other elements into a structure from the Materials Project or the Crystallography Open Database and relaxing it with the learned potential PET-OMat"}, "values": {"sites": {"Rb": {"Vzz_1e21_V_per_m2": -1.94, "asymmetry": 0.0, "isotope": "87Rb", "quadrupole_coupling_size_MHz": 6.28, "highest_NQR_line_MHz": 3.14}, "Ir": {"Vzz_1e21_V_per_m2": -33.0, "asymmetry": 0.0, "Vzz_axis": "along c", "isotope": "191Ir", "quadrupole_coupling_size_MHz": 651, "highest_NQR_line_MHz": 325}, "Cl": {"Vzz_1e21_V_per_m2": 21.8, "asymmetry": 0.34, "isotope": "35Cl", "quadrupole_coupling_size_MHz": 43.1, "highest_NQR_line_MHz": 22.0}}}, "ground_state": {"method": "r²SCAN+rVV10", "program": "dft", "energy_above_hull_meV_per_atom": 35, "magnetic_order": "antiferromagnetic"}, "notes_on_the_results": {"notes": ["By Löwdin's projections in the DFT code, Ir's d orbitals hold 7.22 electrons, and dxy + dx²−y² − (dxz + dyz)/2 − dz² is −0.39, with z along the axis of Vzz. These counts move charge from anions to cations, so they compare only between sites with like neighbours, and to about 0.03 electron. A positive imbalance makes Vzz more positive, but uneven p orbitals, which aren't counted, often outweigh it.", "The gradient at Ir is less sure than the known error says.", "The remaining notes are on the crystal's structure and ground state.", "The ground state leaves out spin–orbit coupling, which is strong on Ir, and can change or remove the moments, and with them the order and any gap.", "By the formula's charges, its Ir has four 5d electrons, and in an octahedron spin–orbit coupling usually leaves such an ion with no moment (J = 0). So the real crystal may well have no moments on Ir, and no order of them. In our tests K₂OsBr₆ and Ba₂YIrO₆ kept their moments even with the coupling, though both are really non-magnetic (Warzanowski et al., doi:10.1103/PhysRevB.108.125120, 2023; and Hammerath et al., arXiv:1707.06027, 2017).", "A further run with spin–orbit coupling ended with markedly other moments than the ground state's, which may or may not be the coupling's doing."]}, "run_times": {"this_property": ["r²SCAN+rVV10 single point with electric field gradients (16 atoms, 108 k-points, spin-polarised): 81 s on 4 vCPUs (Intel Xeon).", "r²SCAN+rVV10 single point (16 atoms, 108 k-points, spin-polarised): 15 s on 16 vCPUs (Intel Xeon).", "Together these used 9.4 vCPU-minutes."]}}